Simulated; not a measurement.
{"formula": "Ba2ZnN2", "space_group": "I4/mmm", "property": "refractive index and optical absorption", "method": {"name": "r²SCAN by independent particles, moved to HSE06's gap, without excitons, local fields, phonons or spin–orbit coupling", "program": "dft", "known_error": "In our tests on 54 crystals with direct gaps over 1.2 eV, it missed the refractive index measured below the gap by 3% on average, while Abbe numbers were about a quarter too high, and absorption near the edge was often only half the measured."}, "notes": ["The onsets share the error of HSE06's gap. In our tests on 150 semiconductors to which it gave 1 to 4 eV, HSE06 missed the measured gap by 0.3 eV on average, and was up to about 1 eV too narrow in ionic ones.", "Coordinates of k are in the reciprocal axes of the conventional cell."], "caution": "Some of these results are doubtful; see the notes after them.", "values": {"refractive_index_at_long_wavelengths": 2.45, "electronic_permittivity": 6.11, "refractive_index_at_589_nm": 2.74, "refractive_index_at_589_nm_by_polarisation": {"across c": 2.57, "along c": 3.08}, "birefringence_at_long_wavelengths": 0.653, "birefringence_at_589_nm": 0.51, "abbe_number": null, "onset_of_direct_absorption_at_1_per_μm_eV": 1.58, "onset_above_band_gap_eV": 0.3, "onset_of_direct_absorption_at_10_per_μm_eV": 2.53, "direct_absorption_at_589_nm_per_μm": 6.4, "efficiency_of_an_ideal_solar_cell_0.5_μm_thick_by_direct_absorption_percent": 23.5}, "structure": {"cell": {"a": 4.175, "c": 12.906}, "sites": [["Ba", "4e", 0, 0, 0.3444], ["Zn", "2a", 0, 0, 0], ["N", "4e", 0, 0, 0.1409]], "relaxed_in": "r²SCAN", "starting_structure": "a measured one from the Crystallography Open Database"}, "ground_state": {"method": "r²SCAN", "program": "dft", "energy_above_hull_meV_per_atom": 0, "magnetic_order": "none"}, "notes_on_the_results": {"notes": ["Every transition is moved up by 0.58 eV, which makes the least direct gap 1.34 eV, as in HSE06. The band gap in HSE06 is 1.28 eV, and without phonons nothing is absorbed between the two.", "The transition across r²SCAN's least direct gap, at the zone-boundary point k = (0.5, 0.5, 0), is forbidden or nearly so: its Kane energy 2|p|²/m is under 0.01 eV. The first transition at that point whose mean Kane energy is 1 eV or more lies 2.88 eV higher.", "Some polarisation reaches 1 per μm at 1.56 eV, and at 2.12 eV all of them do, a spread of 0.56 eV. By axis, it is first reached at 2.12 eV across c and 1.56 eV along c.", "Up to 8 eV, the mean ε₂, smoothed, has peaks of 9.4 at 3.9 eV, 5.8 at 5.7 eV and 6.2 at 7.0 eV.", "Light of 589 nm lies above the direct gap, so the index there is the real part of a complex one, which we haven't tested and which can change fast with the wavelength. The mean index doesn't rise from 656 nm to 486, where it is 2.70 and 2.66, so it has no Abbe number.", "The mean indices, the absorption, its onsets and the efficiency are from n and k averaged over the three principal polarisations, whose permittivities are the eigenvalues of the complex tensor. The electronic permittivity is the mean of those eigenvalues in the static limit, and so needn't be the mean index squared. At 589 nm the three polarisations have indices of 2.57, 2.57 and 3.08, and coefficients 4πk/λ of 0.39, 0.39 and 18 per μm. Where the polarisations differ much, a real film or powder can be far from their mean, depending on its grains' size and orientation.", "Sunlight (AM1.5G) offers 36.4 mA/cm² above the band gap of 1.28 eV, of which a film 500 nm thick on a mirror, with no reflection at its front, absorbs 26.3. With only the radiative loss of a perfect absorber with that gap, a film's efficiency would be 23.5%.", "Spin–orbit coupling, which is left out, narrows the band gap by 0.06 eV, and may move the onsets by as much.", "The remaining notes are on the crystal's structure and ground state.", "At its size, the gap in r²SCAN is typically 20 to 40% too narrow, by our tests, and can be under half the real one."]}, "run_times": {"this_property": ["HSE06 single point with band energies (5 atoms, 147 k-points, bands at 1 k-point): 4.4 min on 16 vCPUs (Intel Xeon).", "r²SCAN single point with independent-particle optics, 2 runs (5 atoms, 288 k-points): 13 s (1 k-point for the optics, 18 empty bands) and 4.7 min (32 empty bands) on 4 vCPUs (Intel Xeon).", "Together these used 90 vCPU-minutes."]}}